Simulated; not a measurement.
{"formula": "V6CoGe", "space_group": "Pm-3", "property": "magnetocrystalline anisotropy and orbital moments", "method": {"name": "r²SCAN with spin–orbit coupling, in the projected form, by second variation, summed by tetrahedra", "program": "dft", "known_error": "On 20 ferromagnetic metals in our tests, given their measured structures and orders, it had the measured easy direction for 16 and the anisotropy constant within a factor of two for 10, but another order can reverse its sign. r²SCAN has no unique form for spins that can tilt. On 60 random magnets with small cells, in the DFT code but with smearing, older PAW data and coarser k-meshes, the spin–orbit part in its multicollinear form, which we trust less, differed from the projected form's by a median of 21%, and had the other sign for 6. In the projected form, second variation came within 10% of self-consistent runs for 56 of the 58 of those that had both."}, "notes": ["The anisotropy is for 0 K, and includes the dipolar energy. We haven't tested the orbital moments against measurements.", "The remaining notes are on the crystal's structure and ground state.", "r²SCAN puts the magnetic metals Cr, Fe and Co too low in energy beside many of their compounds, so one that has been made can seem unstable, most of all where that element is among its competing phases.", "r²SCAN can give a metal moments that are too large, or that the real one lacks, and can choose the wrong order."], "caution": "The crystal's structure or ground state is in some doubt; see the notes after the results.", "values": {"anisotropy_constant_MJ_per_m3": 0.27, "anisotropy_energy_meV_per_magnetic_atom": 0.17, "easy_axis": "c", "hard_axis": "a", "direction_is_clear_of_the_k_point_error": true, "orbital_moments_μB": {"spins along c": {"V": -0.004, "Co": 0.043}, "spins along b": {"V": -0.005, "Co": 0.041}}}, "structure": {"cell": {"a": 4.683}, "sites": [["V", "6f", 0.2432, 0, 0.5], ["Co", "1a", 0, 0, 0], ["Ge", "1b", 0.5, 0.5, 0.5]], "relaxed_in": "r²SCAN", "starting_structure": "a calculated one, made by putting other elements into a structure from the Materials Project or the Crystallography Open Database and relaxing it with the learned potential PET-OMat"}, "ground_state": {"method": "r²SCAN", "program": "dft", "energy_above_hull_meV_per_atom": 39, "magnetic_order": "antiferromagnetic"}, "notes_on_the_results": {"notes": ["In the calculated order, spins are opposed in 1/3 of the Co–Co pairs at 4.68 Å and in 2/3 at 6.62 Å. The real crystal's pattern can be another.", "Spin–orbit coupling is added to the collinear state by second variation. In r²SCAN the spin moments within atomic spheres are V ±0.20 and 0.00; Co ±1.05 μB.", "The easiest direction is c. Spins along b cost 0.170 meV per magnetic atom more, and along a, the hardest, 0.192. The barrier between the first two is K = 0.266 MJ/m³, to within about 0.010 from the k-points and how they are summed. The order has less symmetry than the crystal, and this is for the domain whose spins are reversed by the shortest step along c and kept by that along a.", "In meV per magnetic atom, the energy along b less that along c is made of +0.188 from spin–orbit coupling in second variation with smearing, −0.011 from removing the smearing and −0.007 from the dipolar fields between the atoms (without a sample's shape). Half the change in each element's spin–orbit energy is V +0.106, Co +0.084, Ge +0.000. That splits what two elements cause together equally between them, and would add up to the first part if second order were exact.", "Orbital moments are means over a site's atoms, projected on orthogonalised (Löwdin) atomic orbitals, in second variation, and positive where parallel to the atom's spin.", "The dipolar part is summed over the spin density of the run without spin–orbit coupling. It leaves out each atom's field on itself, taking an atom to be all the points that lie nearest to it.", "In its projected form, r²SCAN sees the spin density only along the direction that is being tested, so a tilt of the spins away from that direction has no exchange field.", "The finest k-mesh has 1,728 points. The directions' energies are summed on it by tetrahedra, which have no smearing but converge more slowly with the k-mesh. The density, the spin and orbital moments and the elements' shares have a Gaussian smearing of 0.1 eV. The PAW data and the cutoff, of 561 eV, are the defaults of the DFT code.", "The remaining notes are on the crystal's structure and ground state.", "In its magnetic order, a distortion strains the crystal by up to 0.3%, which is averaged out in the structure that is given."]}, "run_times": {"this_property": ["r²SCAN single point (16 atoms, 216 k-points, spin-polarised): 38 s on 8 vCPUs (Intel Xeon).", "NumPy and SciPy, dipolar sum over the spin density: 5 s on 8 vCPUs (Intel Xeon).", "r²SCAN single point with force-theorem magnetic anisotropy, continued from the converged state (16 atoms, 216 k-points, 1,728-point k-mesh for the non-self-consistent bands, spin-polarised): 5.5 min on 8 vCPUs (Intel Xeon).", "Together these used 50 vCPU-minutes."]}}